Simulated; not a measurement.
{"formula": "RbMnF4·H2O", "space_group": "C2/c", "property": "relaxed structure and formation energy", "method": {"name": "r²SCAN+U (U = 1.7 eV on Mn)", "program": "dft", "known_error": "On oxides and halides with a U in our tests, it missed measured formation enthalpies by 0.03 eV per atom and volumes by 1% on average. Its competing phases and elements may have used any of our builds. Put on one zero, their energies agreed within 0.13 meV per atom in nine of ten, but about one magnetic run in fifty ended in another state."}, "notes": ["A learned potential took the relaxation's first steps, and DFT finished it. No distortion of lower symmetry was looked for, except any that an order of spins or orbitals brings, so the crystal may be unstable against one.", "The hull is built from a list of measured and predicted phases of these elements, in the same method. Most of those were relaxed by a learned potential and then loosely by DFT, which in a few left the potential's cell as it was.", "The energies of the metals with a U, and of O₂, F₂ and Cl₂, each have a shift that is fitted to measured formation enthalpies.", "In our tests on fluorides of Cr and Co, the method favoured the metal's higher valence by about 0.2 eV per metal atom, which bears on the energy above the hull.", "The formation energy leaves out zero-point energy, which matters with so much hydrogen.", "A label such as Mn1 counts that element's sites, in the structure's order.", "The formation energy is relative to bcc Rb, Mn's fitted energy, O₂'s fitted energy, H₂ molecules and F₂'s fitted energy.", "Our list of phases has no other structure of this formula, so none was compared.", "In our tests on five chlorides and bromides, the gap in r²SCAN with a U was up to 1.5 eV too narrow. We have tested no fluoride, whose gap may be several eV too narrow.", "r²SCAN+U can choose the wrong magnetic order, or give one to a crystal that really has none."], "caution": "Some of these results are doubtful; see the notes after them.", "structure": {"cell": {"a": 13.771, "b": 6.502, "c": 10.484, "beta": 103.27}, "sites": [["Rb", "8f", 0.0787, 0.2409, 0.4355], ["Mn", "4c", 0.25, 0.25, 0], ["Mn", "4e", 0, 0.7459, 0.25], ["O", "8f", 0.2365, 0.3232, 0.198], ["H", "8f", 0.1819, 0.4174, 0.2008], ["H", "8f", 0.2039, 0.1127, 0.7486], ["F", "8f", 0.0701, 0.4578, 0.6853], ["F", "8f", 0.073, 0.0518, 0.6899], ["F", "8f", 0.1046, 0.2457, 0.9383], ["F", "8f", 0.2503, 0.0216, 0.5381]], "relaxed_in": "r²SCAN+U (U = 1.7 eV on Mn)", "before_relaxation": {"source": "a calculated one from the Materials Project", "space_group": "C2/c", "cell": {"a": 13.984, "b": 6.683, "c": 10.874, "beta": 104.24}, "sites": [["Rb", "8f", 0.0792, 0.2439, 0.4403], ["Mn", "4c", 0.25, 0.25, 0], ["Mn", "4e", 0, 0.743, 0.25], ["O", "8f", 0.2353, 0.326, 0.1947], ["H", "8f", 0.18, 0.4159, 0.1983], ["H", "8f", 0.205, 0.1109, 0.7522], ["F", "8f", 0.069, 0.4594, 0.6855], ["F", "8f", 0.0725, 0.0566, 0.6908], ["F", "8f", 0.1056, 0.2498, 0.9353], ["F", "8f", 0.2486, 0.0205, 0.536]]}}, "values": {"formation_energy_eV_per_atom": -2.344, "energy_above_hull_meV_per_atom": 0, "band_gap_eV": 2.12, "gap_is_direct": false, "least_direct_gap_eV": 2.13, "density_g_per_cm3": 3.41, "volume_Å3_per_atom": 12.69, "magnetic_order": "ferrimagnetic", "kind_of_order_is_decided_in_this_method": true, "net_moment_μB_per_formula_unit": 0.0, "dimensions_of_bonding": 3, "is_polar": false, "nearest_neighbours_Å": {"O–H": 0.97, "H–F": 1.72, "Mn–F": 1.81, "Rb–F": 2.76}, "neighbours": {"Rb": "11 F at 2.76 to 3.36 Å", "Mn1": "4 F (2 at 1.81 and 2 at 1.96 Å) and 2 O at 2.18 Å [MnF₄O₂ octahedron]", "Mn2": "6 F (2 at 1.85, 2 at 1.86 and 2 at 2.16 Å) [MnF₆ octahedron, uneven bonds]", "O": "2 H at 0.97 and 0.98 Å (106° apart) and 1 Mn at 2.18 Å", "H1": "1 O at 0.98 Å, facing 1 F at 1.72 Å (O–H···F 167°)", "H2": "1 O at 0.97 Å, facing 1 F at 1.81 Å (O–H···F 159°)", "F1 and F2": "1 H at 1.72 to 1.81 Å (bonded to another atom), 1 Mn at 1.85 to 1.86 Å and 3 Rb at 2.91 to 3.25 Å", "F3": "2 Mn at 1.96 and 2.16 Å (136° apart) and 3 Rb (1 at 3.11, 1 at 3.18 and 1 at 3.36 Å)", "F4": "1 Mn at 1.81 Å and 2 Rb at 2.76 and 2.78 Å"}, "shortest_distances_of_other_pairs_Å": {"Rb–O": 3.7, "Rb–Mn": 3.7, "Mn–Mn": 3.82, "Rb–Rb": 3.99}, "lowest_mixture_of_other_formulas": [{"formula": "RbMnF4", "space_group": "P2_1/c", "share_of_atoms": 0.667, "formation_energy_eV_per_atom": -2.968, "structure_is_from": "the Materials Project"}, {"formula": "H2O", "space_group": "Cmc2_1", "share_of_atoms": 0.333, "formation_energy_eV_per_atom": -1.094, "structure_is_from": "the Materials Project"}], "energy_above_that_mixture_meV_per_atom": -1}, "measured": ["Measured: volume 12.57 Å³/atom (diffraction)."], "notes_on_the_results": {"notes": ["Through its 2 O and 4 F, Mn1 shares corners with 2 Mn (Mn–F–Mn 136°). Through its 6 F, Mn2 shares corners with 2 Mn (Mn–F–Mn 136°). That count leaves out Rb.", "The relaxed crystal is itself among the listed phases, one from the Materials Project, and the Materials Project or the COD lists a sample in its space group.", "Its opposed Mn moments are equal, as in an antiferromagnet, and it counts as ferrimagnetic only because no symmetry relates their sites.", "Occupations of the d shells' natural orbitals, out of 1 for each spin, with U = 1.7 eV on Mn: Mn1, majority 1.00, 0.99 × 3, 0.35 and minority 0.22, 0.13, 0.08 × 2, 0.04; Mn2, majority 1.00 × 2, 0.99, 0.98, 0.36 and minority 0.22, 0.12, 0.09, 0.06 × 2.", "The electrons with a U may settle in several states, and this is the lowest that a search found in this cell.", "The band gap is indirect, from the zone-boundary point k = (0.5, 0.5, −0.5) to the zone-boundary point k = (1, 0, 0). Both edges of the gap belong to the spin of the positive moments. The least direct gap within one spin lies at the zone-boundary point k = (1, 0, 0). Here k is in the reciprocal axes of the conventional cell."]}, "run_times": {"relaxation_and_ground_state": ["The learned potential PET-OMat, first guess at the structure, which DFT may not use (36 atoms): 10 s on 4 vCPUs (AMD EPYC).", "r²SCAN+U single point, 21 runs (spin-polarised): from 8 s (36 atoms, 15 k-points, light settings) to 67 s (72 atoms, 54 k-points) on 16 vCPUs (AMD EPYC), summing to 8.0 min.", "r²SCAN+U search for the lowest filling of the orbitals, 2 runs (36 atoms, 9 k-points, spin-polarised, light settings): 23 to 48 s each on 4 vCPUs (AMD EPYC).", "r²SCAN+U relaxation (36 atoms, 24 k-points, spin-polarised, 9 steps): 31 s on 16 vCPUs (AMD EPYC).", "r²SCAN+U single point with band energies, 2 runs (36 atoms, 108 k-points, spin-polarised): 47 s (bands at 52 k-points) and 48 s (bands at 27 k-points) on 16 vCPUs (AMD EPYC).", "Together these used 2.8 vCPU-hours."]}}